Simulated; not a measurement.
{"formula": "Fe2Co3Pt2", "space_group": "C2/m", "property": "orbital make-up of the electronic states", "method": {"name": "r²SCAN, with Löwdin's projections of the states", "program": "our DFT code", "known_error": "In our tests on 61 crystals, our DFT code and VASP agreed within 0.05 eV on a centre and 1 point on a share nine times in ten, but another choice of orbitals often changes a share by 10 to 60% of itself, and typically moves a centre by 0.1 eV, or by 0.3 for an early metal's d and 0.7 for a metal's p."}, "notes": ["Our DFT code projects the states on free atoms' orbitals, made orthogonal by Löwdin's method, and our own script averages over energy, so counts and shares are approximate.", "A shell's centre is the mean energy of the middle 80% of its filled states, over all its element's atoms, and its marks are the means around their 10% and 90% points. Its count includes its share of the bonds, so a formally empty shell has one too.", "Energies are from the Fermi level, and states are counted down to −12 eV. A shell may have gaps between its marks, so its centre is a mean and needn't be a level. Weight in a distant band can pull a mark far out, and the centre too.", "Densities of states are of both spins, and are converged to about 5%, except beside narrow peaks and in dips. Those at the Fermi level are averaged over about 0.1 eV, so beside a steep edge they take in its tail.", "The rest of the states lies in shells that aren't named, such as most elements' outer s, or in no orbital, as between the atoms. Most metals' empty p shells aren't projected on, so their neighbours' counts and shares take in part of that weight.", "These states are calculated without spin–orbit coupling, which would split Pt 5d.", "The remaining notes are on the crystal's structure and ground state.", "r²SCAN puts the magnetic metals Cr, Fe and Co too low in energy beside many of their compounds, so one that has been made can seem unstable, most of all where that element is among its competing phases.", "r²SCAN can give a metal moments that are too large, or that the real one lacks, and can choose the wrong order."], "values": {"filled_shells": {"Fe 3d": {"electrons_per_atom": 6.6, "centre_eV": -3.3, "lower_mark_eV": -5.4, "upper_mark_eV": -1.1}, "Co 3d": {"electrons_per_atom": 7.7, "centre_eV": -2.71, "lower_mark_eV": -5.0, "upper_mark_eV": -0.9}, "Pt 5d": {"electrons_per_atom": 9.1, "centre_eV": -3.9, "lower_mark_eV": -6.0, "upper_mark_eV": -1.3}}, "states_at_the_fermi_level_per_eV_per_atom": 0.53, "mean_states_per_eV_per_atom_in_ranges_from_the_fermi_level": {"−1.5 to 0 eV": 0.98, "−0.3 to 0 eV": 0.64, "0 to 0.3 eV": 0.56, "0 to 1.5 eV": 0.91}, "shares_at_the_fermi_level_percent": {"Co 3d": 41, "Fe 3d": 26, "Pt 5d": 15, "the rest": 18}, "states_at_the_fermi_level_per_eV_per_atom_of_its_element": {"Fe 3d": 0.47, "Co 3d": 0.5, "Pt 5d": 0.28}}, "structure": {"cell": {"a": 8.763, "b": 3.44, "c": 5.999, "beta": 98.63}, "sites": [["Fe", "4i", 0.1331, 0, 0.4322], ["Co", "2a", 0, 0, 0], ["Co", "4i", 0.4347, 0, 0.2791], ["Pt", "4i", 0.285, 0, 0.8414]], "relaxed_in": "r²SCAN", "starting_structure": "a calculated one from the Alexandria database"}, "ground_state": {"method": "r²SCAN", "program": "our DFT code", "energy_above_hull_meV_per_atom": 109, "magnetic_order": "ferromagnetic"}, "notes_on_the_results": {"notes": ["Within 1.5 eV of the Fermi level the density of states, per eV and atom and averaged over about 0.1 eV, is highest (1.80) at the lower end of that range. Within 1.5 eV of the Fermi level it is lowest (0.51) at +0.05 eV."]}, "run_times": {"this_property": ["Our DFT code, r²SCAN single point with density of states (7 atoms, 726 k-points, 4,851-point k-mesh for the density of states, spin-polarised): 96 s on 16 vCPUs (AMD EPYC)."]}}